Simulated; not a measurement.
{"property": "capture of carriers at a defect's level", "host": "β-Ga₂O₃", "formula": "Ga2O3", "space_group": "C2/m", "defect": "N on a site of O next to Ti on a site of Ga", "symbol": "N_O–Ti_Ga", "level": "(+1/0)", "lies_on": "site 2 of Ga's 2 kinds (6 O at a mean 2.00 Å in the crystal) and site 3 of O's 3 kinds (3 Ga at a mean 1.87 Å in the crystal)", "series": ["Capture at the levels of N_O–Ti_Ga in β-Ga₂O₃", "Capture at the (+1/0) level of N_O in β-Ga₂O₃, alone and with a neighbouring defect", "Capture at the (+1/0) level of Ti_Ga in β-Ga₂O₃, alone and with a neighbouring defect"], "method": "Every value is calculated by DFT, and not measured, in our plane-wave PAW DFT code. Each is under its method's name: the screened hybrid HSE06; DD-r²SCAN, which is r²SCAN with a share of 1/ε∞ = 0.265 of unscreened exact exchange; the middle-range hybrid HISS; or plain r²SCAN, whose gap is too narrow. The cell has 170 sites, on r²SCAN's lattice, with one mean-value k-point and smooth cutoffs centred on 510 eV (HSE06 and HISS) and 540 eV (DD-r²SCAN and r²SCAN). Each charge's start came from a search of many sites, shapes and spins in r²SCAN and HSE06, on an earlier build. HSE06 relaxed those starts. To find two states that a downhill path joins, one charge's structure is then given the other charge and relaxed. Each method relaxed both states at those spins, and followed each along the line through the minima, with closed shells kept unpolarised. Lower electronic states were searched for at both minima's structures, and not at the other points. The points take a looser SCF tolerance than the default, which moved a test's energy by under 0.2 meV. Where the carrier leaves its orbital on the defect, the difference of the two curves is extended as a straight line. Levels have Kumagai and Oba's correction (Phys. Rev. B 89, 195205), and count from that method's own band edges. The ions beyond the cell are added, as a second vibration that a point charge displaces, to the relaxation energies, Huang–Rhys factors, light, barriers and cross-sections. Cross-sections follow Alkauskas, Yan and Van de Walle (Phys. Rev. B 90, 075202), on each method's anharmonic curves. All take HSE06's electron–phonon coupling with the bands within 26 meV of the edge, uncorrected for the cell's charge, and a point charge's Sommerfeld factor at HSE06's harmonic mean mass. That analysis is by our own code. There is no spin–orbit coupling, dispersion term, vibrational entropy or narrowing of the gap by vibrations.", "lab_check": {"result": "This kind missed most of the marks that were set before it was compared with measurements. Only its levels passed. The figures are HSE06's, mostly for Si, Ge and GaN, and no gate oxide or silicon nitride was checked.", "levels": "Passed in HSE06 and DD-r²SCAN, and missed in the other two. 55 of 57 were found, and missed by 0.13 eV on average (10% of the gap), and by up to 0.67. DD-r²SCAN's missed by 0.13, HISS's by 0.18 and r²SCAN's by 0.28. Differences within a host missed by 0.14 eV, which is 90% of their mean size, though those over 0.2 eV had the right sign in 93% of pairs. The only three in oxides (Ga₂O₃ and ZnO) were all about 0.4 eV too shallow (34 to 71% of their depth). HSE06's gaps of GaN and AlN are 8% too narrow, and the other hybrids' 5 to 16% too wide. Oxides' gaps may be further off.", "relaxation_energies": "Missed. 20 were too large by 0.17 eV on average (53% of the measured mean), as an offset and not a factor, and the other hybrids' were larger still. In GaN about 0.07 eV of that comes from how the measured ones are defined. Changes within a host were good to 28%, and those over 0.1 eV had the right sign in 96% of pairs. Ten phonon energies were 37% too low, largely as they leave out the ions beyond the cell.", "light": "Missed. All 16 energies were too low, by 0.45 eV on average (17%; DD-r²SCAN's missed by 12% and HISS's by 11%) and by up to 1.3 in ZnO, though changes over 0.2 eV within a host all had the right sign. Ten widths in GaN were within 11% on average, but their order was unreliable.", "cross_sections": "Missed badly. 30 of 44 got a value. The 16 that release under three times their relaxation energy were off by a median factor of 10, and by up to 10⁵. The other 14 were off by a median factor of about 6,000, and by up to 10¹⁰ or more, nearly all too low, as were all 7 at attractive centres.", "barriers": "Missed. The cross-sections' own had a value for only 11, which missed by 0.02 eV on average, or as much as their size. Of the 16 classical barriers on the curves, 8 were under 0.1 eV, and the rest were 0.12 to 2.3 eV. So a high barrier or a small cross-section here doesn't show that the real capture is slow."}, "known_error": "A random sample, of 69 levels of 25 defects, was repeated in HSE06 in a cell about twice as large, at one k-point. In gaps over 2 eV the levels moved by 0.3% of the gap on average, the relaxation energies by 1.5% of their mean and the barriers by 5% of theirs. In narrower gaps those were 1.3%, 7% and 27%, the last mostly in a few cases. Cross-sections typically moved under twofold, but at worst by over 10⁵ (in Ge). By the later, fuller set of those repeats, about one in nine distances between the minima, and one in seven Huang–Rhys factors, moved by 10% or more. Searching 26 crossings in all coordinates changed their barriers by about 20% of their mean, and lowered 5 by over 0.1 eV. In a small cell, VASP's HSE06 repeated 172 sums of the two relaxation energies to 0.3% of their mean in the wider gaps, and to 0.5% in the narrower. In one more it ended in another electronic state, and was 55% higher. A barrier that rests on an extended curve is rough. Searching 61 defects again, with three times the random moves, found a lower state at 7 of their 183 stable charges (4%).", "definitions": "Q is the mass-weighted distance along the straight line from the higher charge's minimum (x = 0) to the lower's (x = 1). A charge's relaxation energy is its energy at the other's structure above its own minimum. Its phonon energy is from the cell's curvature along Q about that minimum, and its Huang–Rhys factor counts the phonons in its relaxation. A barrier on the curves is the least classical energy at which the two states meet, with the carrier at its band's edge. Tunnelling or a crossing off the line can make a real activation energy far lower, and a repulsive centre's field adds to it. Marcus's is (released − λ)²/4λ, for the mean relaxation energy λ, where the two are within twofold. A capture is inverted if it releases more than the final charge's relaxation energy. Light's energies are vertical ones, between the level and that band's edge. They're given where they lie in the gap and both charges keep the carrier on the defect, and don't show that it glows. A width is at half height, for a Gaussian. It takes one vibration along the line for all those in the cell, and so is narrower than they would give wherever soft and stiff ones both take part. A cross-section is for direct capture by many phonons alone, into one final structure, and is the coefficient over √(3kT/m), with the density-of-states mass. It leaves out capture through excited or hydrogen-like states, other vibrations, Auger capture and light, so a real one can be far larger. The carrier is taken to be in its band, though many oxides trap holes by themselves. A host's atom between the sites, with an empty site beside it, has sometimes just swung aside by about 1 Å, with its bonds whole. A small v is a vacancy.", "notes_with_values_in_HSE06_unless_they_name_another_method": ["In this host HSE06 traps a hole with no defect, about 0.24 eV from its band's edge. So a defect binds one only by as much as its level is deeper than that.", "Some of these results are doubtful; see the notes after them."], "band_gap_eV": {"HSE06": 4.21, "DD-r²SCAN": 5.54, "HISS": 5.39, "r²SCAN": 3.02}, "level_above_valence_band_eV": {"HSE06": 1.76, "DD-r²SCAN": 2.58, "HISS": 2.46, "r²SCAN": 0.97}, "distance_between_the_minima_u½Å": {"HSE06": 2.18, "DD-r²SCAN": 2.22, "HISS": 2.23, "r²SCAN": 2.09}, "longest_move_of_an_atom_Å": {"HSE06": 0.21, "DD-r²SCAN": 0.22, "HISS": 0.22, "r²SCAN": 0.2}, "part_of_each_relaxation_energy_from_ions_beyond_the_cell_eV": 0.3, "states": [{"charge": 1, "net_spin_μB": 1, "structure_in_HSE06": "One N lies on a 3-fold site of O, with 2 Ga at 1.89 Å and 1 Ti at 2.01 Å. One Ti lies on a 6-fold site of Ga, with 5 O at 1.86 to 2.12 Å and 1 N at 2.01 Å. Those two atoms are 2.01 Å apart.", "relaxation_energy_eV": {"HSE06": 1.3, "DD-r²SCAN": 1.42, "HISS": 1.48, "r²SCAN": 1.09}, "phonon_energy_meV": {"HSE06": 41, "DD-r²SCAN": 42, "HISS": 43, "r²SCAN": 40}, "Huang_Rhys_factor": {"HSE06": 28.0, "DD-r²SCAN": 30.0, "HISS": 31.0, "r²SCAN": 24.0}}, {"charge": 0, "net_spin_μB": 0, "structure_in_HSE06": "One N lies on a 3-fold site of O, with 1 Ti at 1.78 Å and 2 Ga at 1.85 Å. One Ti lies on a 6-fold site of Ga, with 1 N at 1.78 Å and 5 O at 1.94 to 2.18 Å. Those two atoms are 1.78 Å apart.", "relaxation_energy_eV": {"HSE06": 1.4, "DD-r²SCAN": 1.49, "HISS": 1.54, "r²SCAN": 1.26}, "phonon_energy_meV": {"HSE06": 48, "DD-r²SCAN": 49, "HISS": 50, "r²SCAN": 46}, "Huang_Rhys_factor": {"HSE06": 27.0, "DD-r²SCAN": 28.0, "HISS": 28.0, "r²SCAN": 25.0}}], "electron_capture": {"reaction": "N_O–Ti_Ga(+1) + e⁻ → N_O–Ti_Ga(0)", "centre": "attractive", "energy_released_eV": {"HSE06": 2.45, "DD-r²SCAN": 2.96, "HISS": 2.93, "r²SCAN": 2.05}, "Marcus's_barrier_eV": {"HSE06": 0.23, "DD-r²SCAN": 0.39, "HISS": 0.34, "r²SCAN": 0.16}, "emitted_light_eV": {"HSE06": 1.05, "DD-r²SCAN": 1.47, "HISS": 1.39, "r²SCAN": 0.79}, "its_width_at_0_K_eV": {"HSE06": 0.62, "DD-r²SCAN": 0.64, "HISS": 0.64, "r²SCAN": 0.59}, "absorbed_light_that_frees_the_carrier_eV": {"HSE06": 3.75, "DD-r²SCAN": 4.37, "HISS": 4.41}, "doubts_on_the_cross_section": "An attractive centre often captures much faster through its hydrogen-like states.", "direct_multiphonon_cross_section_at_300_K_cm²": {"HSE06": 2.4e-17, "DD-r²SCAN": 3.8e-19, "HISS": 1.1e-18, "r²SCAN": 1.6e-16}, "its_range_among_the_hybrids_in_decades": 1.8, "in_HSE06": {"coupling_eV_per_u½Å": 0.0091, "coupling_taken_at": "N_O–Ti_Ga(0)", "Sommerfeld_factor_at_300_K": 7.7, "coefficient_at_300_K_cm³_per_s": 5.3e-10, "cross_section_cm²": {"150 K": 1.6e-17, "450 K": 4.2e-17}, "its_activation_energy_near_300_K_eV": 0.03}}, "hole_capture": {"reaction": "N_O–Ti_Ga(0) + h⁺ → N_O–Ti_Ga(+1)", "centre": "neutral", "energy_released_eV": {"HSE06": 1.76, "DD-r²SCAN": 2.58, "HISS": 2.46, "r²SCAN": 0.97}, "barrier_rests_on_an_extended_curve_in": "DD-r²SCAN", "barrier_on_the_curves_eV": {"HSE06": 0.05, "r²SCAN": 0.0}, "Marcus's_barrier_eV": {"HSE06": 0.03, "DD-r²SCAN": 0.22, "HISS": 0.15, "r²SCAN": 0.01}, "emitted_light_eV": {"HSE06": 0.46, "DD-r²SCAN": 1.17, "HISS": 0.98}, "its_width_at_0_K_eV": {"DD-r²SCAN": 0.63, "HISS": 0.65}, "absorbed_light_that_frees_the_carrier_eV": {"HSE06": 3.16, "DD-r²SCAN": 4.07, "HISS": 4.0, "r²SCAN": 2.24}, "direct_multiphonon_cross_section_at_300_K_cm²": {"HSE06": 1.5e-15, "DD-r²SCAN": 8.6e-18, "HISS": 6.4e-17, "r²SCAN": 4.1e-15}, "its_range_among_the_hybrids_in_decades": 2.2, "in_HSE06": {"coupling_eV_per_u½Å": 0.015, "coupling_taken_at": "N_O–Ti_Ga(+1)", "Sommerfeld_factor_at_300_K": 1.0, "coefficient_at_300_K_cm³_per_s": 8.9e-09, "cross_section_cm²": {"150 K": 1.7e-15, "450 K": 1.4e-15}, "its_activation_energy_near_300_K_eV": 0.0}}, "agreement_between_methods": {"the_level_lies": {"in the gap's lower half": "HSE06, DD-r²SCAN, HISS and r²SCAN"}, "the_lower_barrier_on_the_curves_is": {"the hole's": "HSE06, DD-r²SCAN, HISS and r²SCAN"}, "the_electron's_capture_is": {"inverted": "HSE06, DD-r²SCAN, HISS and r²SCAN"}, "the_hole's_capture_is": {"inverted": "HSE06, DD-r²SCAN and HISS", "not inverted": "r²SCAN"}, "range_of_λ_among_the_hybrids_as_percent_of_its_mean": 11}, "atoms_in_HSE06": {"orbital_that_takes_the_carrier": "By Löwdin's projections at x = 0.5 and one k-point, which can make like atoms differ, it has 64% on N1 (mostly p), 12% on Ti1 (mostly d) and 5% on O6 (mostly p), and 1% on the half of the atoms that is furthest from the defect.", "bonds_and_near_distances_that_change_most_Å_from_+1_to_0": ["N1–Ti1 2.009 → 1.780", "O3–Ti1 1.966 → 2.182", "O1–Ti1 1.860 → 1.943", "O2–Ti1 1.860 → 1.943", "O3–Ga4 2.133 → 2.053", "O3–Ga3 2.132 → 2.053"], "columns": "atom | place at x = 0, in Å from the defect's middle | move to x = 1, in Å | moments at x = 0 and 1, in μB | Bader charges likewise", "nearest_atoms": ["N1 | -1.00 0.00 -0.10 | 0.03 0.00 -0.05 | 0.75 0.00 | -1.17 -1.53", "Ti1 | 1.00 0.00 0.10 | -0.21 0.00 0.02 | 0.02 0.00 | 2.42 2.33", "O1 | 1.23 1.48 -1.00 | 0.04 0.04 0.01 | 0.02 0.00 | -1.27 -1.32", "O2 | 1.23 -1.48 -1.01 | 0.04 -0.04 0.01 | 0.02 0.00 | -1.27 -1.32", "Ga1 | -2.03 1.55 -0.44 | 0.03 -0.03 -0.01 | 0.03 0.00 | 1.92 1.92", "Ga2 | -2.03 -1.55 -0.44 | 0.03 0.03 0.00 | 0.03 0.00 | 1.92 1.92", "O3 | 2.83 0.00 0.83 | 0.00 0.00 0.05 | 0.00 0.00 | -1.33 -1.36", "O4 | 0.76 -1.50 1.57 | -0.01 -0.01 0.01 | 0.01 0.00 | -1.35 -1.35", "O5 | 0.76 1.50 1.57 | -0.01 0.01 0.01 | 0.01 0.00 | -1.35 -1.35", "O6 | -1.57 0.00 2.48 | -0.03 0.00 0.14 | 0.06 0.00 | -1.32 -1.34", "O7 | -0.22 0.00 -2.99 | 0.03 0.00 -0.07 | 0.02 0.00 | -1.33 -1.34", "Ga3 | 2.65 1.54 2.29 | 0.00 -0.03 -0.03 | 0.00 0.00 | 2.05 2.05", "Ga4 | 2.65 -1.54 2.29 | 0.00 0.03 -0.03 | 0.00 0.00 | 2.05 2.05"]}, "curves_in_HSE06": {"columns": "x | Q in u½Å | the cell's energy in eV above its own minimum, of N_O–Ti_Ga(+1) | of N_O–Ti_Ga(0). Brackets mark a point that the curve leaves out, as one charge's electrons are changing their state there or before it, and a dash one that wasn't obtained.", "points": ["-1.57 | -3.42 | 2.635 | (6.115)", "-1.18 | -2.58 | 1.422 | 4.575", "-0.79 | -1.72 | 0.609 | 3.210", "-0.38 | -0.83 | 0.139 | 2.004", "0.00 | 0.00 | 0.000 | 1.104", "0.25 | 0.55 | 0.060 | 0.644", "0.50 | 1.09 | 0.243 | 0.298", "0.75 | 1.64 | 0.555 | 0.078", "1.00 | 2.18 | 1.001 | 0.000", "1.34 | 2.92 | 1.807 | 0.159", "1.65 | 3.60 | (2.468) | 0.623", "1.95 | 4.26 | – | 1.424", "2.26 | 4.92 | – | 2.626"]}, "host_crystal": {"primitive_cell_Å": ["0.0000 3.0398 0.0000", "-1.3888 0.0000 5.6410", "6.1283 -1.5199 0.0022"], "supercell_matrix": [[-2, -2, -1], [-4, 1, 0], [1, -1, -2]], "nearest_image_Å": 12.6, "means_over_directions_in_r²SCAN": {"optical_permittivity": 3.78, "static_permittivity": 11.0, "mean_longitudinal_optical_phonon_meV": 80}, "masses_of_one_band_and_valley_in_HSE06": {"electron": {"density_of_states": 0.27, "harmonic_mean": 0.27}, "hole": {"density_of_states": 3.7, "harmonic_mean": 3.6}}}, "notes_on_the_results": {"notes_with_values_in_HSE06_unless_they_name_another_method": ["In the search for starts this pair at +1 lay above its separated parts at every Fermi level, so there it isn't bound, and would last only while they can't move."]}, "run_times": ["HSE06 relaxation and search for lower electronic states in our DFT code, 3 runs (170 atoms): 23 to 26 s each on one H100.", "HSE06 in our DFT code: both charges' relaxations, the points of both curves, and the searches for lower electronic states (170 atoms): 368 s on one H100.", "HSE06 relaxation of the perfect supercell, and band edges in the primitive cell, in our DFT code (170 atoms): 19 s on one H200.", "HSE06 electron–phonon couplings with the band edges in our DFT code (170 atoms): 184 s on one H100.", "DD-r²SCAN in our DFT code: both charges' relaxations, the points of both curves, and the searches for lower electronic states (170 atoms): 244 s on one H100.", "DD-r²SCAN relaxation of the perfect supercell, and band edges in the primitive cell, in our DFT code (170 atoms): 17 s on one H200.", "HISS in our DFT code: both charges' relaxations, the points of both curves, and the searches for lower electronic states (170 atoms): 307 s on one H100.", "HISS relaxation of the perfect supercell, and band edges in the primitive cell, in our DFT code (170 atoms): 51 s on one H200.", "r²SCAN in our DFT code: both charges' relaxations, the points of both curves, and the searches for lower electronic states (170 atoms): 1,164 s on 32 vCPUs (AMD EPYC 9755).", "r²SCAN relaxation of the perfect supercell, and band edges in the primitive cell, in our DFT code (170 atoms): 20 s on 32 vCPUs (AMD EPYC)."]}